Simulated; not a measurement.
{"material": "amorphous SiO₂/largely crystalline HfO₂ with an oxide layer of 50% Nb and 50% Tb", "family": "dipole layers between amorphous silica and largely crystalline hafnia", "design": {"dopant": "Nb", "codopant": "Tb", "share": 50}, "added_cations_1e14_per_cm2": {"Nb": 3.63, "Tb": 3.63}, "method": "Learned potentials made this structure. NEP89 quenched the two films, and PET-MAD relaxed them, and then, with every mass set to 25 u, melted the middle of the stack at 5000 K, held it at 3200 K for 4.5 ps, cooled it to 1400 K in 9 ps and then to 100 K, and relaxed it. r²SCAN in our DFT code at 500 eV (PAW, Γ point, dipole correction) then relaxed it for up to 12 steps, towards 0.12 eV/Å. Atoms tagged 0 stayed where the potentials put them, and those tagged 2 moved as one body. The undoped stacks' and crystalline oxides' values were calculated beforehand in our DFT code, with the same PAW files. A threshold shift is the vacuum step of a blank, which is the same stack with a layer of HfO₂, less this stack's. The learned potential is poor for open 4f shells, so it melted Y in place of Tb, and only the DFT relaxation tells the two apart. There Tb is trivalent, with its 4f electrons held in the core, so their levels are left out of the gap.", "check_against_measurements": "This method missed its check: for six elements, differences between mean shifts were 0.32 V off, where 0.25 was allowed and predicting no change gives 0.44. That supports a large change's direction, and not its size. The other quantities are unchecked. No measured shift was compared for Nb. No measured shift was compared for Tb.", "limits": "There is no silicon channel, gate metal or fixed charge, and the layer was put at the interface by hand. The potentials have no explicit long-range electrostatics. PET-MAD's energies favour large dipoles more than r²SCAN's do, so it probably exaggerates differences between layers. The slab's free faces can set its gap. The melt's height is fixed by an assumed volume for each oxide, which the added thickness mostly repeats.", "note": "This is one small glass. Its step scatters from glass to glass by 0.6 to 1.2 V, depending on the layer, so only the mean of many is a prediction. A state's shares are as our DFT code divides it among the atoms, and another division would give other shares.", "caution": "Some of these results are doubtful; see the notes after them.", "zero_of_the_shifts": "The blank only adds HfO₂ to HfO₂, which should shift nothing, yet its vacuum step lies 0.26 ± 0.05 V from that of the stack with no layer, for an unknown cause. So the zero of these shifts is unsure by about that much, and those from the blank were mostly more negative than the measured ones. This layer's mean shift is negative from the blank and positive from the stack with no layer, so the calculation doesn't show which way it moves a threshold.", "threshold_shift_of_all_cells_V": {"mean": -0.138, "standard_error": 0.072, "cells": 128, "mean_from_the_stack_with_no_layer": 0.127}, "r2SCAN": {"vacuum_step_hafnia_less_silica_eV": -1.185, "slab_gap_eV": 2.849, "highest_filled_state_shares": {"Si": 0.0, "O": 0.95, "Hf": 0.05, "Tb": 0.0, "Nb": 0.0}, "lowest_empty_state_shares": {"Si": 0.0, "O": 0.35, "Hf": 0.04, "Tb": 0.02, "Nb": 0.59}, "threshold_shift_V": -0.359, "largest_force_left_eV_per_angstrom": 1.351, "dopants": {"Nb": {"effective_coordination_number": 4.64, "oxygen_bond_angstrom": 1.921, "share_of_its_oxygens_on_Si": 0.12, "share_of_its_oxygens_on_Hf": 0.41}, "Tb": {"effective_coordination_number": 4.62, "oxygen_bond_angstrom": 2.239, "share_of_its_oxygens_on_Si": 0.18, "share_of_its_oxygens_on_Hf": 0.41}}, "Si_O_Si_bridges": 46, "oxygens_on_one_Si": 4, "O_O_bonds": 0}, "structure_from_the_learned_potentials": {"cell_angstrom": [10.5, 10.5, 29.0], "elements": "Si O Si Si Si O O O O Si O O Si O O O O O Si O O Si O O Si Si O Si O Si O O O O Si O O Si O Si O O O Si Si O Si Si Si O Si O O O Si O O O O O O O O Si O O O O O Si O O Hf O Hf O O O O O O Hf O O O Hf Hf O Hf O O Hf Hf Hf O O Hf O Hf O O Hf Hf Hf O Hf O O O Hf O O Hf Hf Hf O O O O O O Hf O O Hf O O O O O O O O O O Hf O O Hf Hf O O O O Tb O O Nb Nb O O Nb Tb O O O O O O Tb O O O O Nb O O Tb", "tags": "000010011100010000011100110110011101101110000110110000111001101111001000221212122212212122222111211121122122221122122121122111222221111112111111111111111111111111111111", "positions_angstrom": [[8.664, 9.329, 6.009], [10.185, 8.838, 5.948], [7.684, 6.596, 5.862], [7.259, 2.282, 8.288], [7.78, 8.721, 11.383], [2.057, 10.131, 5.93], [5.978, 1.662, 7.494], [2.656, 5.401, 10.972], [3.736, 7.721, 11.637], [2.829, 2.37, 8.911], [9.453, 3.037, 5.015], [3.985, 9.291, 7.405], [4.941, 5.082, 6.035], [10.37, 0.086, 9.393], [10.035, 4.465, 7.264], [1.264, 8.725, 7.994], [8.048, 9.364, 7.529], [1.68, 3.224, 8.061], [7.469, 8.053, 8.328], [3.562, 10.472, 12.206], [3.545, 7.294, 9.16], [2.914, 1.506, 12.055], [6.226, 5.941, 5.519], [8.746, 0.332, 5.398], [5.261, 4.434, 8.998], [3.79, 6.465, 10.543], [8.416, 2.32, 7.172], [9.147, 0.75, 10.261], [4.154, 3.265, 9.09], [5.539, 1.998, 5.948], [4.389, 0.881, 5.678], [0.467, 6.299, 12.091], [0.07, 8.067, 10.22], [7.904, 1.377, 9.448], [3.386, 0.126, 6.719], [2.581, 1.912, 10.485], [0.453, 4.921, 9.723], [2.026, 5.938, 5.882], [8.522, 10.159, 11.236], [3.568, 9.283, 11.094], [6.727, 3.702, 8.928], [6.88, 1.986, 5.026], [7.811, 8.13, 5.261], [4.512, 8.522, 8.706], [0.859, 4.606, 8.178], [9.75, 1.945, 11.185], [0.187, 2.324, 12.426], [1.22, 8.806, 6.372], [1.087, 5.095, 11.208], [5.096, 5.503, 10.245], [9.922, 4.499, 5.635], [8.8, 5.603, 5.24], [1.813, 5.718, 7.483], [5.887, 7.891, 8.188], [10.428, 7.797, 11.813], [0.86, 3.772, 12.127], [6.508, 8.816, 12.309], [4.932, 5.23, 7.639], [3.539, 5.602, 5.417], [2.181, 9.543, 10.288], [1.388, 1.236, 12.699], [0.9, 5.006, 5.119], [4.734, 9.504, 9.98], [0.841, 9.263, 9.444], [7.754, 8.061, 9.9], [8.877, 7.846, 12.26], [4.967, 3.49, 5.724], [1.839, 7.519, 5.629], [0.693, 8.995, 12.595], [8.409, 1.913, 5.601], [7.998, 6.759, 7.476], [3.024, 1.074, 7.963], [6.183, 5.271, 22.459], [7.295, 3.521, 22.169], [4.453, 10.499, 19.901], [10.016, 0.018, 21.971], [0.193, 4.205, 18.054], [7.625, 1.772, 23.983], [5.242, 9.128, 15.49], [4.816, 1.768, 23.935], [10.015, 3.514, 21.967], [3.519, 0.018, 23.558], [3.045, 8.718, 16.835], [2.047, 0.017, 22.166], [7.296, 0.023, 22.169], [1.877, 8.739, 18.544], [0.931, 1.768, 22.448], [5.858, 5.246, 20.36], [0.933, 8.768, 22.45], [2.374, 8.769, 23.98], [2.374, 1.771, 23.974], [8.771, 3.518, 23.556], [0.933, 5.267, 22.449], [9.769, 3.688, 19.811], [8.056, 3.166, 18.853], [5.561, 10.339, 18.098], [6.184, 8.772, 22.457], [2.772, 3.36, 18.354], [10.037, 7.088, 19.9], [6.119, 7.034, 18.438], [4.767, 0.021, 21.975], [4.617, 6.958, 19.818], [1.962, 5.225, 18.644], [8.77, 0.02, 23.558], [7.627, 5.269, 23.985], [1.646, 1.646, 18.563], [10.068, 1.769, 23.927], [4.817, 5.27, 23.933], [2.045, 7.018, 22.167], [6.18, 1.771, 22.458], [3.258, 1.679, 20.199], [6.458, 3.326, 14.366], [3.519, 7.017, 23.559], [3.517, 3.518, 23.558], [9.499, 0.167, 17.034], [10.014, 7.017, 21.967], [4.817, 8.768, 23.93], [5.937, 8.874, 20.28], [2.374, 5.268, 23.979], [0.518, 10.188, 18.233], [5.837, 1.689, 20.055], [8.773, 7.019, 23.558], [7.627, 8.775, 23.984], [0.493, 2.064, 20.102], [4.307, 3.402, 19.894], [2.144, 8.012, 14.575], [4.766, 7.019, 21.974], [10.069, 5.266, 23.924], [4.766, 3.518, 21.975], [2.046, 3.52, 22.162], [10.069, 8.764, 23.926], [8.759, 4.24, 14.98], [0.861, 8.545, 20.351], [8.668, 8.263, 19.289], [3.444, 8.676, 19.834], [7.114, 8.894, 18.396], [0.709, 5.243, 20.316], [7.295, 7.022, 22.174], [6.646, 1.762, 18.109], [7.049, 5.068, 18.741], [0.814, 7.001, 18.237], [8.095, 0.376, 18.526], [5.596, 3.62, 18.267], [8.667, 5.47, 19.855], [3.441, 6.682, 15.862], [0.033, 9.91, 15.301], [0.426, 1.823, 16.873], [8.008, 2.253, 14.548], [1.481, 9.634, 14.228], [3.066, 0.225, 18.205], [2.86, 0.348, 15.074], [7.078, 5.253, 15.183], [7.125, 8.983, 14.39], [9.894, 2.339, 13.845], [2.282, 4.695, 15.773], [3.657, 2.536, 13.021], [3.428, 6.521, 18.056], [7.587, 0.636, 13.892], [3.356, 5.214, 20.148], [4.196, 3.216, 15.008], [7.605, 5.59, 16.897], [8.105, 1.782, 16.357], [5.094, 5.271, 15.33], [7.324, 6.786, 14.324], [4.135, 10.299, 16.394], [8.066, 9.212, 16.542], [5.014, 1.615, 16.384], [0.267, 3.771, 15.91]]}, "structure_after_r2SCAN": {"cell_angstrom": [10.5, 10.5, 29.0], "elements": "Si O Si Si Si O O O O Si O O Si O O O O O Si O O Si O O Si Si O Si O Si O O O O Si O O Si O Si O O O Si Si O Si Si Si O Si O O O Si O O O O O O O O Si O O O O O Si O O Hf O Hf O O O O O O Hf O O O Hf Hf O Hf O O Hf Hf Hf O O Hf O Hf O O Hf Hf Hf O Hf O O O Hf O O Hf Hf Hf O O O O O O Hf O O Hf O O O O O O O O O O Hf O O Hf Hf O O O O Tb O O Nb Nb O O Nb Tb O O O O O O Tb O O O O Nb O O Tb", "tags": "000010011100010000011100110110011101101110000110110000111001101111001000221212122212212122222111211121122122221122122121122111222221111112111111111111111111111111111111", "positions_angstrom": [[8.664, 9.329, 6.009], [10.185, 8.838, 5.948], [7.684, 6.596, 5.862], [7.259, 2.282, 8.288], [7.775, 8.751, 11.368], [2.057, 10.131, 5.93], [5.978, 1.662, 7.494], [2.63, 5.41, 10.974], [3.771, 7.693, 11.608], [2.821, 2.368, 8.886], [9.453, 3.037, 5.015], [3.985, 9.291, 7.405], [4.941, 5.082, 6.035], [10.351, 0.071, 9.33], [10.035, 4.465, 7.264], [1.264, 8.725, 7.994], [8.048, 9.364, 7.529], [1.68, 3.224, 8.061], [7.469, 8.053, 8.328], [3.532, 10.416, 12.177], [3.548, 7.282, 9.146], [2.874, 1.427, 11.938], [6.226, 5.941, 5.519], [8.746, 0.332, 5.398], [5.254, 4.421, 8.994], [3.787, 6.443, 10.528], [8.416, 2.32, 7.172], [9.15, 0.743, 10.213], [4.144, 3.257, 9.098], [5.539, 1.998, 5.948], [4.389, 0.881, 5.678], [0.421, 6.324, 12.082], [0.046, 8.109, 10.278], [7.876, 1.354, 9.438], [3.386, 0.126, 6.719], [2.502, 1.839, 10.396], [0.441, 4.933, 9.714], [2.026, 5.938, 5.882], [8.548, 10.177, 11.23], [3.551, 9.236, 11.072], [6.725, 3.699, 8.924], [6.88, 1.986, 5.026], [7.811, 8.13, 5.261], [4.512, 8.522, 8.706], [0.859, 4.606, 8.178], [9.79, 1.972, 11.06], [0.186, 2.316, 12.342], [1.22, 8.806, 6.372], [1.055, 5.126, 11.207], [5.087, 5.477, 10.245], [9.922, 4.499, 5.635], [8.8, 5.603, 5.24], [1.813, 5.718, 7.483], [5.887, 7.891, 8.188], [10.404, 7.847, 11.876], [0.811, 3.804, 12.131], [6.438, 8.834, 12.191], [4.932, 5.23, 7.639], [3.539, 5.602, 5.417], [2.158, 9.508, 10.289], [1.391, 1.275, 12.642], [0.9, 5.006, 5.119], [4.703, 9.521, 9.96], [0.82, 9.253, 9.441], [7.784, 8.078, 9.888], [8.836, 7.88, 12.295], [4.967, 3.49, 5.724], [1.839, 7.519, 5.629], [0.68, 9.016, 12.703], [8.409, 1.913, 5.601], [7.998, 6.759, 7.476], [3.024, 1.074, 7.963], [5.933, 5.13, 22.25], [7.045, 3.38, 21.96], [4.266, 10.363, 19.736], [9.766, -0.122, 21.762], [-0.105, 4.064, 17.88], [7.376, 1.631, 23.774], [5.01, 8.697, 15.651], [4.567, 1.627, 23.726], [9.765, 3.373, 21.758], [3.269, -0.123, 23.349], [2.352, 8.866, 16.294], [1.797, -0.124, 21.957], [7.047, -0.118, 21.96], [1.64, 8.506, 18.364], [0.682, 1.627, 22.239], [5.613, 5.107, 20.142], [0.683, 8.627, 22.242], [2.125, 8.628, 23.771], [2.124, 1.63, 23.765], [8.521, 3.377, 23.347], [0.683, 5.126, 22.24], [9.544, 3.559, 19.644], [7.838, 3.019, 18.665], [5.389, 10.153, 17.957], [5.934, 8.631, 22.248], [2.527, 3.204, 18.111], [9.772, 6.903, 19.712], [5.846, 6.88, 18.204], [4.517, -0.12, 21.766], [4.382, 6.87, 19.621], [1.7, 5.142, 18.237], [8.52, -0.12, 23.349], [7.378, 5.128, 23.776], [1.461, 1.481, 18.411], [9.819, 1.628, 23.718], [4.568, 5.129, 23.724], [1.795, 6.877, 21.958], [5.931, 1.63, 22.249], [3.036, 1.535, 19.985], [6.352, 3.088, 14.096], [3.27, 6.876, 23.35], [3.267, 3.377, 23.349], [9.41, 0.006, 16.845], [9.764, 6.876, 21.758], [4.567, 8.627, 23.721], [5.707, 8.705, 20.076], [2.124, 5.127, 23.77], [0.366, 10.087, 18.113], [5.64, 1.546, 19.87], [8.523, 6.878, 23.35], [7.377, 8.634, 23.775], [0.274, 1.936, 19.906], [4.056, 3.29, 19.648], [2.355, 7.648, 14.086], [4.516, 6.878, 21.765], [9.819, 5.125, 23.715], [4.516, 3.378, 21.766], [1.796, 3.379, 21.953], [9.819, 8.623, 23.718], [8.546, 4.117, 14.785], [0.621, 8.378, 20.129], [8.392, 8.101, 19.151], [3.201, 8.61, 19.672], [6.922, 8.699, 18.144], [0.486, 5.096, 20.087], [7.045, 6.881, 21.965], [6.514, 1.597, 17.965], [6.8, 4.904, 18.528], [0.456, 6.882, 18.026], [7.934, 0.192, 18.283], [5.371, 3.446, 18.05], [8.403, 5.316, 19.649], [3.355, 6.648, 15.721], [0.144, 9.569, 15.328], [0.305, 1.687, 16.682], [7.947, 2.061, 14.36], [1.666, 9.346, 14.357], [2.982, 0.103, 17.982], [2.984, 0.42, 14.87], [6.818, 5.032, 14.939], [6.876, 8.754, 14.337], [9.809, 2.234, 13.709], [1.803, 5.024, 16.091], [3.737, 2.494, 12.736], [3.056, 6.796, 17.917], [7.515, 0.397, 13.857], [3.156, 5.114, 19.731], [4.256, 2.79, 14.755], [7.304, 5.44, 16.657], [8.107, 1.695, 16.172], [4.841, 4.927, 15.187], [6.941, 6.568, 14.051], [3.991, 10.149, 16.36], [7.964, 9.012, 16.345], [5.109, 1.324, 16.192], [0.011, 3.696, 15.791]]}, "notes_on_the_results": {"known_limit": "Where our DFT code holds a lanthanide's 4f shell in the core, it uses pslibrary's PAW files with an added f projector. That projector was set by agreement with VASP, so a repeat in VASP isn't wholly independent. "}, "run_times": ["melt and quench of 2 cells with the learned potential PET-MAD, 64 runs (168 atoms): 2,110 to 5,756 s each on 4 vCPUs (AMD EPYC, Intel Xeon).", "r²SCAN relaxation in our DFT code, 128 runs (168 atoms): 141 to 1,227 s each on 16 vCPUs (AMD EPYC, Intel Xeon).", "HSE06 single point in our DFT code, 4 runs (168 atoms): 643 to 1,823 s each on 16 vCPUs (AMD EPYC, Intel Xeon)."]}